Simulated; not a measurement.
{"formula": "Y2BeO4", "space_group": "Pnma", "property": "Seebeck coefficient against doping and temperature", "of": {"carriers": "holes"}, "method": {"name": "Boltzmann equation at a constant relaxation time, on HSE06's bands with spin–orbit coupling, as our own script fitted them to its levels and r²SCAN's", "program": "The DFT code and BoltzTraP2 26.3.1", "known_error": "In our only tests with gaps over 1 eV in r²SCAN, on three oxides and TiCoSb, whose gaps reach 2.2 eV, it fell short of all 14 measured coefficients, typically by a third. Our checks add no k-points between the lines that a note describes, so a value can occasionally be off by several times what they show, above all where many bands cross near an edge, as in a supercell."}, "notes": ["Each mass is that of one parabolic band with as many holes and the same conductivity or Seebeck coefficient.", "The values without an axis are for grains of all orientations side by side.", "While one sign of carrier conducts, the coefficient depends on how the relaxation time changes with energy, and not on its length. The second set of values has scattering in proportion to the density of states, which in doped crystals missed measurements by more, nearly always falling short, and sometimes had the wrong sign.", "Doping only moves the Fermi level in the static crystal's bands, which is crude at 10²¹ per cm³. Phonon drag and polarons are left out, and whether the crystal can be so doped or so heated isn't calculated.", "The remaining notes are on the crystal's structure and ground state.", "The gap in r²SCAN is typically 20 to 30% too narrow, by our tests."], "caution": "Some of these results are doubtful; see the notes after them.", "structure": {"cell": {"a": 10.402, "b": 3.535, "c": 9.884}, "sites": [["Y", "4c", 0.0902, 0.25, 0.1769], ["Y", "4c", 0.1165, 0.25, 0.5887], ["Be", "4c", 0.1951, 0.25, 0.8741], ["O", "4c", 0.0142, 0.25, 0.3853], ["O", "4c", 0.0467, 0.25, 0.8511], ["O", "4c", 0.2502, 0.25, 0.0176], ["O", "4c", 0.279, 0.25, 0.7446]], "relaxed_in": "r²SCAN", "starting_structure": "a measured one from the Crystallography Open Database"}, "values": {"net_doping_per_cm3": [1e+18, 1e+19, 1e+20, 1e+21], "seebeck_coefficient_microvolt_per_K": {"300 K": [639, 441, 250, 109], "600 K": [758, 560, 364, 184], "900 K": [821, 622, 425, 234]}, "seebeck_coefficient_with_scattering_by_density_of_states_microvolt_per_K": {"300 K": [570, 372, 177, 28], "600 K": [671, 473, 276, 97], "900 K": [738, 540, 342, 154]}, "seebeck_coefficient_by_axis_microvolt_per_K": {"a": {"300 K": [668, 470, 279, null], "600 K": [789, 590, null, null], "900 K": [null, null, null, null]}, "b": {"300 K": [664, 466, 276, 131], "600 K": [782, 584, 387, 202], "900 K": [837, 639, 441, 248]}, "c": {"300 K": [620, 422, 230, 84], "600 K": [730, 532, 335, 157], "900 K": [796, 598, 400, 212]}}, "conductivity_over_relaxation_time_1e18_per_ohm_m_s": {"300 K": [0.0097, 0.097, 0.93, 6.8], "600 K": [0.0062, 0.062, 0.61, 5.2], "900 K": [0.0044, 0.044, 0.44, 4.0]}, "conductivity_over_relaxation_time_by_axis_1e18_per_ohm_m_s": {"a": {"300 K": [0.0059, 0.059, 0.59, null], "600 K": [0.0049, 0.049, null, null], "900 K": [null, null, null, null]}, "b": {"300 K": [0.0059, 0.059, 0.58, 5.3], "600 K": [0.0047, 0.047, 0.46, 4.3], "900 K": [0.0036, 0.036, 0.36, 3.4]}, "c": {"300 K": [0.017, 0.17, 1.6, 10], "600 K": [0.0091, 0.091, 0.88, 6.8], "900 K": [0.0057, 0.057, 0.56, 4.8]}}, "fermi_level_below_the_valence_band_top_eV": {"300 K": [-0.13, -0.07, -0.01, 0.08], "600 K": [-0.33, -0.21, -0.09, 0.04], "900 K": [-0.57, -0.39, -0.21, -0.02]}, "conductivity_mass_in_electron_masses": {"300 K": [2.9, 2.9, 3.0, 4.1], "600 K": [4.5, 4.5, 4.6, 5.4], "900 K": [6.4, 6.4, 6.5, 7.1]}, "seebeck_mass_in_electron_masses": {"300 K": [3.1, 3.1, 3.2, 4.0], "600 K": [3.9, 3.9, 3.9, 4.2], "900 K": [4.2, 4.2, 4.2, 4.3]}, "highest_power_factor_over_relaxation_time_1e10_W_per_m_K2_s": {"300 K": 8.2, "600 K": 18, "900 K": 22}, "doping_at_that_power_factor_per_cm3": {"300 K": 9e+20, "600 K": 1e+21, "900 K": 1e+21}, "seebeck_coefficient_at_that_power_factor_microvolt_per_K": {"300 K": 116, "600 K": 184, "900 K": 234}, "gap_of_these_bands_eV": 5.76}, "ground_state": {"method": "r²SCAN", "program": "dft", "energy_above_hull_meV_per_atom": 29, "magnetic_order": "none"}, "notes_on_the_results": {"notes": ["The bands are r²SCAN's, corrected by a fit to HSE06's own levels at 38 k-points. Near the edges the fit misses a point that is left out of it by about 5 meV, on average.", "The bands have a gap of 5.76 eV, against a gap of 4.73 eV in r²SCAN with spin–orbit coupling.", "Within 0.3 eV of their top, the valence bands have maxima at Γ (one valley), at Γ (one valley, 0.13 eV lower), at the zone-boundary point k = (0.5, 0, 0.5) (one valley, 0.14 eV lower), at the zone-boundary point k = (0.5, 0, 0) (one valley, 0.20 eV lower) and further off at other points. Here k is in the reciprocal axes of the conventional cell. Valleys with a barrier of under 15 meV between them count as one. Where two bands cross, the interpolation can make the crossing look like a valley.", "The sums count the calculated bands' states within 1.2 eV of the band edges, with BoltzTraP2's limit on the Fermi function's argument (fd._FD_XMAX) set to 60. For the second set, our script finds the mean squared velocity at each energy in bins of 0.005 meV, on up to eight randomly shifted k-meshes.", "BoltzTraP2 interpolated the bands from 240 k-points that symmetry leaves distinct, and misses further points near the edges by about 1 meV. The crystal's lattice planes lie up to 10.4 Å apart, so each k-point near a band edge was put on a line of 12 across the zone, at right angles to those planes. As a check, the sums were repeated with lines of half as many, and with a Fourier series that is smoother from one line to the next, each time with other random shifts. That changes the given tables of Seebeck coefficients and conductivities by 5% or less, with a coefficient's size taken as at least 86 μV/K and at most 500. Any that it changes by over 5%, or doesn't give, is null, as is an axis's coefficient wherever its conductivity is. So is any mass or power factor that rests on one, or itself changes by over 10%, or whose best doping isn't settled.", "The highest power factor is sought among the dopings of 10¹⁷ to 10²¹ per cm³ that give the coefficient the carriers' own sign, and leave the Fermi level within 0.5 eV of the gap. At 600 and 900 K it is still rising at one of those limits."]}, "run_times": {"this_property": ["r²SCAN+SOC single point with band energies, 4 runs (28 atoms, 32 k-points): from 25 s (bands at 8 k-points) to 57 s (bands at 67 k-points) on 16 vCPUs (Intel Xeon), summing to 2.5 min.", "Gaussian-process model of a hybrid's correction to the bands, 3 runs: 2 s each on 4 vCPUs (AMD EPYC), summing to 6 s.", "HSE06+SOC single point with band energies, 4 runs (28 atoms, 12 k-points, light settings): from 58 s (bands at 9 k-points) to 2.3 min (bands at 6 k-points) on 32 vCPUs, summing to 6.1 min.", "r²SCAN+SOC single point with band energies, 2 runs (28 atoms, 32 k-points, bands at 76 k-points): 59 to 80 s each on 16 vCPUs (Intel Xeon).", "BoltzTraP2, band interpolation and Boltzmann transport, 3 runs (28 atoms, 24 bands): from 22 s to 44 s (both of those: 240 irreducible k-points) on 4 vCPUs (AMD EPYC), summing to 1.7 min.", "BoltzTraP2, band interpolation and search for valleys (28 atoms, 24 bands, 94 irreducible k-points): 3 s on 4 vCPUs (AMD EPYC).", "Together these used 4.6 vCPU-hours."]}}